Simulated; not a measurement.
{"formula": "W6AlGe", "space_group": "Pm-3", "property": "optical response and colour of a metal", "method": {"name": "r²SCAN", "program": "dft", "known_error": "In our tests on 21 metals, its reflectance near 633 nm missed the measured one by 4 percentage points in the median, but by 19 to 28 in copper, TiN and AuAl₂, and in an earlier test by 38 in VN."}, "notes": ["The spectrum is that of independent particles, without local fields or spin–orbit coupling. The free electrons' damping isn't calculated, but taken as 0.1 eV. The transitions between bands are smeared by 0.1 eV, and their lifetimes, which would smooth peaks and dips, are left out.", "A reflectance is a flat surface's at normal incidence, and the colour is that of its mirror reflection in daylight. They and ε are means over polarisations. The film is free-standing and has that mean ε, and the sunlight is AM1.5G. The sphere is far smaller than the wavelength, and a value for a range is a mean over photon energy.", "The lowest plasmon is taken as the first energy at which ε₁ rises through zero with an ε₂ under 2, or under 5 if that zero is sharp. The strongest peak of energy loss can lie far higher. Over 8 eV ε₁ often grazes zero, so the plasmon can be many eV wide, and another zero could have counted. Its energy hasn't been tested against measurement."], "values": {"unscreened_plasma_energy_of_free_electrons_eV": 5.36, "lowest_plasmon_eV": 22.6, "interband_onset_eV": null, "reflectance_percent": {"450 nm": 56, "550 nm": 57, "633 nm": 55, "650 nm": 56}, "permittivity_at_633_nm": {"ε1": 12, "ε2": 29}, "interband_ε2": {"0.5 eV": 45, "0.75 eV": 48, "1 eV": 35, "1.25 eV": 18, "1.5 eV": 16, "2 eV": 29, "3 eV": 23, "5 eV": 16}, "colour_CIELAB": {"L*": 80, "a*": -2, "b*": 1, "C*": 3}, "sunlight_absorbed_by_an_opaque_piece_percent": 41, "daylight_through_a_10_nm_film_percent": 13, "absorption_of_a_small_sphere_in_water_um2_per_um3": {"400 to 700 nm": 8.5, "700 to 1350 nm": 4.8}, "mean_interband_ε2_from_800_to_2500_nm": 33}, "structure": {"cell": {"a": 4.967}, "sites": [["W", "6f", 0.2495, 0, 0.5], ["Al", "1a", 0, 0, 0], ["Ge", "1b", 0.5, 0.5, 0.5]], "relaxed_in": "r²SCAN", "starting_structure": "a guess, made by putting other elements into a structure that a learned potential had relaxed, and scaling its cell"}, "ground_state": {"method": "r²SCAN", "program": "dft", "energy_above_hull_meV_per_atom": 67, "magnetic_order": "none"}, "notes_on_the_results": {"notes": ["The mean ε₁ first rises through zero at 1.31 eV, but with an ε₂ of 17 that is too damped to count as a plasmon. The lowest zero that is sharp, or has little loss, is the plasmon at 22.60 eV.", "Up to 8 eV, the mean ε₂ of the transitions between bands has a local peak of 32 at 2.4 eV. It is already over 1 at 0.3 eV, the lowest energy that is looked at, so no onset is given. A clear window, in which it stays under 1 just above the plasmon, is looked for only where the plasmon lies under 5 eV.", "Between 0.5 and 5 eV, a small sphere of it in water absorbs with its most prominent peak at 1.32 eV, where its cross-section for each volume is 7.9 μm² per μm³ and ε is 0.64 + 17i. By 5 eV that cross-section has risen further, to 34. The sphere's plasmon needs ε₁ near −3.5 and a small ε₂."]}, "run_times": {"this_property": ["r²SCAN single point with independent-particle optics (8 atoms, 432 k-points, 121 bands, k·p interpolation between the k-points): 48 s on 4 vCPUs (AMD EPYC)."]}}